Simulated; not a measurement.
{"formula": "Cs5CuBi2", "space_group": "R-3m", "property": "refractive index and optical absorption", "method": {"name": "r²SCAN with spin–orbit coupling, by independent particles, with the shift that would give HSE06's gap without the coupling, and without excitons, local fields or phonons", "program": "dft", "known_error": "In our tests it missed 15 measured gaps of compounds of Tl, Pb or Bi by 0.4 eV on average, mostly too low, and eight refractive indices were 4% too high."}, "notes": ["Each transition is smeared by 0.1 eV, which limits how well an onset is placed.", "The remaining notes are on the crystal's structure and ground state.", "With spin–orbit coupling a gap in r²SCAN+rVV10 is usually too narrow, so it needn't be nearer the real one than the gap without."], "caution": "The crystal's structure or ground state is in some doubt; see the notes after the results.", "values": {"refractive_index_at_long_wavelengths": 2.77, "electronic_permittivity": 7.66, "refractive_index_at_589_nm": 3.24, "refractive_index_at_589_nm_by_polarisation": {"across c": 3.15, "along c": 3.42}, "birefringence_at_long_wavelengths": 0.34, "birefringence_at_589_nm": 0.272, "abbe_number": null, "onset_of_direct_absorption_at_1_per_μm_eV": 1.36, "onset_above_band_gap_eV": 0.43, "onset_of_direct_absorption_at_10_per_μm_eV": 1.7, "direct_absorption_at_589_nm_per_μm": 24, "efficiency_of_an_ideal_solar_cell_0.5_μm_thick_by_direct_absorption_percent": 20.0}, "structure": {"cell": {"a": 6.471, "c": 29.751}, "sites": [["Cs", "3a", 0, 0, 0], ["Cs", "6c", 0, 0, 0.1433], ["Cs", "6c", 0, 0, 0.2842], ["Cu", "3b", 0, 0, 0.5], ["Bi", "6c", 0, 0, 0.4142]], "relaxed_in": "r²SCAN+rVV10", "starting_structure": "a calculated one from the Alexandria database"}, "ground_state": {"method": "r²SCAN+rVV10", "program": "dft", "energy_above_hull_meV_per_atom": 31, "magnetic_order": "none"}, "notes_on_the_results": {"notes": ["Every transition is moved up by 0.13 eV, which without the coupling would make the least direct gap 1.54 eV, as in HSE06. The coupling narrows r²SCAN's least direct gap by 0.29 eV, to 1.12 eV, which the shift makes 1.25 eV. It narrows r²SCAN's band gap by 0.18 eV, and the same change turns the 1.10 eV in HSE06 into 0.93 eV.", "The polarisations' onsets lie close together: their spread, from where one reaches 1 per μm to where all do, is 0.08 eV.", "Up to 8 eV, the mean ε₂, smoothed by 0.1 eV, has a peak of 11 at 2.8 eV.", "Light of 589 nm lies above the direct gap, so the index there is the real part of a complex one, which we haven't tested and which can change fast with the wavelength. The mean index doesn't rise from 656 nm to 486, where it is 3.54 and 3.18, so it has no Abbe number.", "Sunlight (AM1.5G) offers 51.9 mA/cm² above the band gap of 0.93 eV, of which a film 500 nm thick on a mirror, with no reflection at its front, absorbs 34.6 by direct transitions. With only the radiative loss of a perfect absorber with that gap, a film's efficiency would be 20.0%. With so indirect a gap a real film also absorbs with a phonon's help, as silicon does, and could be far more efficient.", "Without the coupling, by the same functional and shift, absorption would reach 1 per μm at 1.64 eV, which is 0.54 eV above its band gap of 1.10 eV; at 589 nm the absorption would be 17 per μm and the index 3.73; a film's efficiency would be 18.2%.", "The remaining notes are on the crystal's structure and ground state.", "At its size, the gap in r²SCAN+rVV10 is typically 20 to 40% too narrow, by our tests, and can be under half the real one."]}, "run_times": {"this_property": ["r²SCAN single point, 2 runs (8 atoms): 10 s (36 k-points) and 15 s (108 k-points) on 4 vCPUs (Intel Xeon).", "r²SCAN single point with band energies, 2 runs (8 atoms, 36 k-points): 15 s (bands at 19 k-points) and 25 s (bands at 40 k-points) on 4 vCPUs (Intel Xeon).", "HSE06 single point with band energies (8 atoms, 49 k-points, bands at 5 k-points): 28 s on 16 vCPUs (Intel Xeon).", "r²SCAN+SOC single point with band energies (8 atoms, 36 k-points, with a search for the band edges over many further k-points): 12 s on 16 vCPUs (Intel Xeon).", "r²SCAN+SOC single point with independent-particle optics (8 atoms, 108 k-points, 2,916-point k-mesh for the optics, 214 bands): 12 min on 16 vCPUs (Intel Xeon).", "r²SCAN single point with independent-particle optics (8 atoms, 108 k-points, 2,916-point k-mesh for the optics, 107 bands): 35 s on 16 vCPUs (AMD EPYC).", "r²SCAN single point with independent-particle optics (8 atoms, 49 k-points, 107 bands, k·p interpolation between the k-points): 71 s on 4 vCPUs (Intel Xeon).", "Together these used 3.8 vCPU-hours."]}}